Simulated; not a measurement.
{"formula": "Ba2Pd3In5", "space_group": "Ibam", "property": "plasma frequency and Fermi velocity", "method": {"name": "r²SCAN", "program": "The DFT code and BoltzTraP2 26.3.1", "known_error": "In our tests on 28 metals, its plasma frequencies missed the measured ones by 13% in the median and were mostly too high, most of all in the magnets Fe and FeSn, at 1.7 and 2.6 times the measured."}, "notes": ["BoltzTraP2 interpolated the bands from 1408 irreducible k-points. The sums over the Fermi surface are at 300 K, without spin–orbit coupling. The plasma frequency is Drude's, unscreened. All electrons are taken to have one mean free path λ, which isn't calculated. Correlations that make electrons heavier are left out."], "values": {"plasma_frequency_eV": 3.2, "rms_fermi_velocity_1e5_m_per_s": 4.29, "resistivity_times_mean_free_path_1e-16_ohm_m2": 22.6, "lowest_plasma_frequency_eV": 2.68, "highest_plasma_frequency_eV": 3.6, "resistivity_times_mean_free_path_along_best_axis_1e-16_ohm_m2": 17.0, "resistivity_times_mean_free_path_along_worst_axis_1e-16_ohm_m2": 33.0}, "structure": {"cell": {"a": 11.013, "b": 13.938, "c": 6.785}, "sites": [["Ba", "8j", 0.2358, 0.1238, 0], ["Pd", "4a", 0, 0, 0.25], ["Pd", "8j", 0.132, 0.3843, 0], ["In", "4b", 0.5, 0, 0.25], ["In", "8g", 0, 0.2723, 0.25], ["In", "8j", 0.1221, 0.8785, 0]], "relaxed_in": "r²SCAN", "starting_structure": "a calculated one from the Alexandria database"}, "ground_state": {"method": "r²SCAN", "program": "dft", "energy_above_hull_meV_per_atom": 32, "magnetic_order": "none"}, "notes_on_the_results": {"notes": ["The plasma frequency is 3.60 eV along c, 3.24 along b and 2.68 along a, with a root mean square of 3.20. On their own k-mesh, these sums have 0.55 states per eV and atom at the Fermi level.", "The resistivity times λ is 17.0 × 10⁻¹⁶ Ω m² along c, 22.9 along b and 33.0 along a, with a harmonic mean of 22.6."]}, "run_times": {"this_property": ["r²SCAN single point with band energies, 10 runs (20 atoms, 96 k-points): from 28 s (bands at 38 k-points) to 1.8 min (bands at 320 k-points) on 16 vCPUs, summing to 11 min.", "BoltzTraP2, band interpolation and Boltzmann transport, 5 runs (20 atoms, 12 bands): from 3 s (38 irreducible k-points) to 12 s (1,408 irreducible k-points) on 4 vCPUs (AMD EPYC), summing to 27 s.", "Together these used 2.9 vCPU-hours."]}}